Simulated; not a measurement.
{"kind": "the pinning of a ferroelectric domain wall by a point defect", "material": "HfO₂", "phase": "the polar orthorhombic phase (Pca2₁), with its long axis a, its polar and spacer layers of oxygen stacked along b, and its polar axis c. Its non-polar parent is taken as the cubic fluorite", "condition": "on its own relaxed lattice", "wall": "head-to-tail 90° wall on (011), a twin that exchanges b and c, by the operation (a,c,b)", "domains": "B is A under the operation (a,c,b) about a cation's site of the cubic fluorite. The tetragonal pattern is the oxygen columns' alternating shift along a.", "route": "As the wall moves, each oxygen stays within its own tetrahedron of cations.", "defect": "Al in place of Hf, with a charge of −1", "site": "at (0, 0, 0) of the non-polar parent's cell", "method": "Plane-wave PAW DFT at 0 K, with no applied field and no zero-point energy, in our DFT code, whose builds are named with the runs below. The main method is r²SCAN+rVV10, on whose forces the structures were relaxed. The periodic cell has 264 sites and two walls, and is 39 Å long. Its vectors are held at the clean cell's, midway through a step. The defect repeats every 8.8 Å along the wall, one to 74 Å², and every energy is for that area. A uniform background balances its charge, with no correction. Its images make a charged sheet, whose field can attract a wall that is more polarisable than a domain. One wall was put at 4 places, 3.6 Å apart. At each, the defect began on its own site, wherever the switching had carried that, and its diffusion wasn't searched. Deep in a domain the defect lies 11.8 Å or more from either wall. Each time DFT relaxed it, the learned potential PET-MAD then relaxed 11 shaken copies, and DFT tried the lowest other forms that it found, and those from the wall's other places, if any. PET-MAD also relaxed up to 10 starts each time with one nearby oxygen moved by about 1 Å. DFT tried up to three low forms from those, and any like forms from the other places, short of a hop, which lowered none of the structures. A wall's stated distance leaves out any slide or lean of under a fifth of a step. At its lowest place, the host's moves and any empty site count from a clean cell whose wall lies only about there, which can shift them by 0.1 Å or more. A climbing elastic band joins each place to the next. It began on the clean wall's path, and on another too where PET-MAD found a lower one from other orders of the moving rows. The values in r²SCAN, PBEsol, LDA and HSE06 are single points on the main method's structures, stretched to each one's own lattice, which tend to agree better than separate relaxations would. Our DFT code's energies are on a shifted 2×2×1 k-mesh, at a cutoff of 540 eV (510 in HSE06). Its search for lower electronic states was on for each of those points, which were closed shells, without spin.", "numerical_checks": "For 55 cases in AlN, GaN and ZnO, a cell of 1.5 or 2 times the area, with longer columns, changed 54 bindings by 0.012 eV on average (7% of their mean size, and 0.15 eV at most, though some under 0.04 eV rose by half or more), and one by 0.22 eV, or 46% (GaN's N vacancy with a charge of +3, which took another form in the wider cell). But the barrier through the defect, less the clean wall's, fell in 46 of the 47 that have one, on average by about 100% of its mean size, and in nine enough to change its sign. For three defects in PbTiO₃, at 2.25 times the area, those two changes were 27% and 87%. For six at HfO₂'s Pbca wall, at twice the area, they were 7% and 104%, and for a charged vacancy the second changed sign. At another of HfO₂'s (010) walls three bindings fell by 8 to 38%, most for a charged vacancy that had held the wall partway through a step. So barriers, and such bindings, hold only for the cell that is named. Other walls of fluorites, and the niobates, hadn't been compared so. In 16 cases VASP's bindings on the same structures differed by 4% on average. Three times as many shaken copies changed none of 15 defects in AlN, HfO₂ and PbTiO₃ by over 1 meV, but shakes can miss a lower form altogether. Only fluorites can have had such starts, and the method says if they did. ", "series": ["The head-to-tail 90° wall on (011), a twin that exchanges b and c, by the operation (a,c,b), moving so that each oxygen stays within its own tetrahedron of cations, in HfO₂, on its own relaxed lattice, with a defect at (0, 0, 0) of the non-polar parent's cell, in a supercell of 264 sites, changing the defect", "The head-to-tail 90° wall on (011), a twin that exchanges b and c, by the operation (a,c,b), moving so that each oxygen stays within its own tetrahedron of cations, with Al in place of a cation, with a charge of −1, at (0, 0, 0) of the non-polar parent's cell, in a supercell of 264 sites, changing the crystal"], "lab_check": "No measured wall energy, barrier or binding energy was found for HfO₂ or ZrO₂, so these values are unchecked. Of the first twelve 180° walls calculated in Hf₀.₅Zr₀.₅O₂, the main method's lowest is the one that is locally Pbca, which is the one that has been imaged (PMC8814215). That is a weak test, since earlier calculations agree. A preprint's line scans find more La at two of HfO₂'s walls than in the domains (arXiv:2603.15041), and our mark, set beforehand, was that La paired with a vacancy binds by over 0.05 eV at more than half of the walls. It does so at four of the six that were calculated, one of them by only 0.07 eV, and the other two give no binding, since the vacancy hops. That too is weak, as it tests only a sign, and our rule for telling a hop was settled after those runs.", "doubts": ["Some of these results are doubtful; see the notes after them."], "frame": "The wall lies in the xy plane, with the domain A above it and B below, and a step moves it upwards, so that B grows. From the non-polar parent, A's cations are shifted against its anions towards +x, and B's towards −x, and at a 90° wall both towards +z as well. A row is a line of atoms along x.", "meanings": "The binding energy is how far the lowest of the wall's places lies below the defect deep in the domain that it prefers. It's about zero or negative for a defect that repels the wall. The highest climb is the largest rise from any place to a later one as the wall passes, where steps beyond those calculated are taken to have the clean barrier.", "binding_energy_eV": {"r²SCAN+rVV10": 0.326, "r²SCAN": 0.294, "PBEsol": 0.274, "LDA": 0.306, "HSE06": 0.264}, "energy_deep_in_B_less_that_deep_in_A_eV": {"r²SCAN+rVV10": 0.0, "r²SCAN": 0.001, "PBEsol": 0.001, "LDA": 0.0, "HSE06": 0.001}, "clean_wall's_barrier_eV": {"r²SCAN+rVV10": 0.069, "r²SCAN": 0.064, "PBEsol": 0.079, "LDA": 0.088, "HSE06": 0.06}, "barrier_of_the_step_through_the_defect_upwards_and_downwards_eV": {"r²SCAN+rVV10": [0.001, 0.259], "r²SCAN": [0.001, 0.226], "PBEsol": [0.006, 0.227], "LDA": [0.007, 0.26], "HSE06": [0.002, 0.203]}, "highest_climb_to_pass_the_defect_upwards_and_downwards_eV": {"r²SCAN+rVV10": [0.395, 0.432], "r²SCAN": [0.359, 0.387], "PBEsol": [0.353, 0.385], "LDA": [0.394, 0.433], "HSE06": [0.325, 0.355]}, "agreement": "The methods agree on the sign of the defect's binding energy to the wall, and span 19% of the largest value. The methods agree on the sign of the barrier of the step through the defect, as the mean of its two directions, less the clean wall's, and span 38% of the largest value. The methods agree on the sign of the highest climb to pass the defect, in the harder direction, less the clean wall's barrier, and span 19% of the largest value.", "as_the_wall_passes": {"states": ["defect deep in A", "wall 6.0 Å below the defect", "top of band 1", "wall 2.4 Å below the defect", "top of band 2", "wall 1.1 Å above the defect", "defect deep in B"], "energies_eV": {"r²SCAN+rVV10": [0.0, 0.048, 0.107, -0.068, -0.067, -0.326, 0.0], "r²SCAN": [0.0, 0.037, 0.093, -0.069, -0.068, -0.294, 0.001], "PBEsol": [0.0, 0.036, 0.111, -0.053, -0.047, -0.274, 0.001], "LDA": [0.0, 0.043, 0.127, -0.053, -0.046, -0.306, 0.0], "HSE06": [0.0, 0.038, 0.091, -0.063, -0.061, -0.264, 0.001]}}, "in_r²SCAN+rVV10": {"clean_wall_energy_mJ_per_m2": 348, "single_domain": {"lattice_Å": {"a": 5.231, "b": 5.018, "c": 5.043}, "change_of_polarisation_as_the_wall_passes_by_Berry_phases_µC_per_cm2": 76.6}, "deep_in_A": {"Al in place of Hf": {"distances_to_the_nearest_counter_ions_Å": [1.91, 1.92, 1.95, 2.02, 2.05, 2.08, 2.81, 3.25], "Bader_charge": 2.6}, "furthest_move_of_a_host_atom": "O, by 0.32 Å"}, "deep_in_B": {"Al in place of Hf": {"distances_to_the_nearest_counter_ions_Å": [1.91, 1.92, 1.96, 2.02, 2.05, 2.07, 2.82, 3.25], "Bader_charge": 2.6}, "furthest_move_of_a_host_atom": "O, by 0.32 Å"}, "at_the_lowest_of_the_wall's_places": {"Al in place of Hf": {"distances_to_the_nearest_counter_ions_Å": [1.92, 1.94, 1.95, 1.98, 2.0, 2.02, 3.0, 3.24], "Bader_charge": 2.6}, "furthest_move_of_a_host_atom": "O, by 0.36 Å"}}, "from_the_last_filled_level_to_the_first_empty_one_on_the_k-mesh_deep_in_A_deep_in_B_and_at_the_lowest_place_eV": {"about": "The charged sheet bends the bands across this cell, which can narrow these by 1 eV or more, and in a squat cell its images can widen them. So they're neither the crystal's gap nor a lone defect's level.", "r²SCAN+rVV10": [4.68, 4.68, 4.61], "HSE06": [5.78, 5.78, 5.7], "with_the_walls_and_no_defect": {"r²SCAN+rVV10": 4.98, "HSE06": 6.11}}, "structure_in_r²SCAN+rVV10": {"about": "The atoms within 3.9 Å of the defect at the lowest of the wall's places, in Å from it.", "atoms": ["Al 0.000 0.000 0.000", "O -1.572 -1.071 -0.276", "O 0.485 0.428 -1.824", "O -1.248 1.496 -0.039", "O -0.004 0.545 1.900", "O 1.398 -1.423 -0.070", "O 1.676 1.114 0.160", "O 0.185 -2.125 2.108", "Hf 1.755 2.184 -1.592", "O 0.040 -2.231 -2.350", "Hf 3.235 -0.509 0.092", "Hf -1.676 2.200 1.898", "Hf 1.880 2.066 1.957", "Hf -0.152 -0.453 -3.483", "Hf -1.945 2.454 -1.661", "Hf 0.193 -0.606 3.595", "Hf -3.631 -0.502 0.104", "Hf -1.862 -2.751 -1.638", "O 0.136 3.204 1.859", "O 0.019 3.051 -2.230", "Hf 1.702 -3.041 -1.534", "O -1.751 1.109 -3.285", "Hf -1.623 -2.970 1.936"]}, "notes_on_the_results": {"doubts": ["The potential steps by 0.10 V at the wall, and the periodic cell distorts that, which can move this charged defect's energies by about 0.05 eV.", "At 1 of its places the flat wall was no minimum, and all or part of it moved with no barrier."]}, "run_times": ["r²SCAN+rVV10 relaxation of the unit cell in our DFT code, with starts or steps proposed by the learned potential PET-MAD, and its Berry phases (12 atoms): 73 s on 8 vCPUs (AMD EPYC).", "r²SCAN+rVV10 relaxations and elastic bands of a clean wall in our DFT code, with starts or steps proposed by the learned potential PET-MAD (132 atoms): 3,622 s on 8 vCPUs (AMD EPYC).", "r²SCAN+rVV10 single points in our DFT code, with a search for lower electronic states (132 atoms): 1,053 s on 8 vCPUs (AMD EPYC).", "r²SCAN+rVV10 relaxations and elastic bands of the clean wall in the defect's cell, in our DFT code, with starts or steps proposed by the learned potential PET-MAD (264 atoms): 4,125 s on 32 vCPUs (AMD EPYC).", "r²SCAN+rVV10 relaxations of the defect with the wall at one place, in our DFT code, with starts or steps proposed by the learned potential PET-MAD, 6 runs (264 atoms): 512 to 3,377 s each on 16 vCPUs (AMD EPYC, Intel Xeon).", "r²SCAN+rVV10 relaxations in our DFT code, where the defect's forms at the wall's places differed, from each other's (264 atoms): 2,494 s on 16 vCPUs (AMD EPYC 9R45).", "a search by the learned potential PET-MAD for forms of the defect with one anion moved far, and r²SCAN+rVV10 relaxations in our DFT code of any low ones, 6 runs (264 atoms): 104 to 1,152 s each on 16 vCPUs (AMD EPYC, AMD EPYC 9R45, Intel Xeon, Intel Xeon 6975P-C, Intel Xeon Platinum 8124M).", "r²SCAN+rVV10 elastic bands of one step of the wall, in our DFT code, with starts or steps proposed by the learned potential PET-MAD, 2 runs (264 atoms): 4,842 to 5,023 s each on 16 vCPUs (AMD EPYC, Intel Xeon).", "r²SCAN+rVV10 single points in our DFT code, with a search for lower electronic states, 2 runs (264 atoms): 2,126 to 6,646 s each on 16 vCPUs (AMD EPYC, Intel Xeon).", "r²SCAN relaxation of the unit cell in our DFT code, with starts or steps proposed by the learned potential PET-MAD, and its Berry phases (12 atoms): 61 s on 8 vCPUs (AMD EPYC).", "r²SCAN single points in our DFT code, with a search for lower electronic states, 2 runs (264 atoms): 1,973 to 4,277 s each on 16 vCPUs (AMD EPYC).", "PBEsol relaxation of the unit cell in our DFT code, with starts or steps proposed by the learned potential PET-MAD, and its Berry phases (12 atoms): 63 s on 8 vCPUs (AMD EPYC).", "PBEsol single points in our DFT code, with a search for lower electronic states, 2 runs (264 atoms): 509 to 2,309 s each on 16 vCPUs (AMD EPYC, Intel Xeon).", "LDA relaxation of the unit cell in our DFT code, with starts or steps proposed by the learned potential PET-MAD, and its Berry phases (12 atoms): 55 s on 8 vCPUs (AMD EPYC).", "LDA single points in our DFT code, with a search for lower electronic states, 2 runs (264 atoms): 508 to 750 s each on 16 vCPUs (AMD EPYC, Intel Xeon).", "HSE06 relaxation of the unit cell in our DFT code, with starts or steps proposed by the learned potential PET-MAD (12 atoms): 63 s on 8 vCPUs (AMD EPYC).", "HSE06 single points in our DFT code, with a search for lower electronic states, 2 runs (264 atoms): 263 to 336 s each on one H100."]}